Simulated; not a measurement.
{"formula": "YbB2O4Cl", "space_group": "P-1", "property": "refractive index and optical absorption", "method": {"name": "r²SCAN by independent particles, moved to HSE06's gap, without excitons, local fields, phonons or spin–orbit coupling", "program": "dft", "known_error": "We have no test on compounds of ytterbium, and in our tests on 54 other crystals with direct gaps over 1.2 eV, it missed the refractive index measured below the gap by 3% on average."}, "notes": ["Spin–orbit coupling, which is left out, splits a partly filled f shell, and may change the gap and this spectrum markedly.", "The onsets share the error of HSE06's gap. We have no test on such magnets, and in our tests on 44 magnetic insulators of 3d metals HSE06 missed the measured gap by 0.7 eV on average.", "The remaining notes are on the crystal's structure and ground state.", "r²SCAN binds trivalent Yb too weakly, by about 0.6 eV for each Yb atom beyond its usual error, and divalent YbCl₂ by 0.4, in our tests against measurement. It also puts Yb's filled 4f levels too high, which narrows the gap of a compound of divalent Yb or closes it.", "Beside the open 4f shell of trivalent Ce, Eu or Yb, the gap in r²SCAN usually opens at the 4f levels, and was 4 to 8 times too narrow in our tests on five oxides.", "r²SCAN can choose the wrong magnetic order, or give one to a crystal that really has none."], "caution": "Some of these results are doubtful; see the notes after them.", "structure": {"cell": {"a": 4.226, "b": 6.25, "c": 7.928, "alpha": 83.53, "beta": 86.89, "gamma": 76.43}, "sites": [["Yb", "2i", 0.0809, 0.0687, 0.2139], ["B", "2i", 0.189, 0.346, 0.851], ["B", "2i", 0.3865, 0.44, 0.1984], ["O", "2i", 0.0523, 0.4619, 0.1821], ["O", "2i", 0.1329, 0.1567, 0.9291], ["O", "2i", 0.4433, 0.7692, 0.7858], ["O", "2i", 0.5065, 0.3658, 0.8173], ["Cl", "2i", 0.0902, 0.2138, 0.5383]], "relaxed_in": "r²SCAN", "starting_structure": "a guess, made by putting other elements into another crystal's structure, and relaxing or resizing it with learned potentials"}, "values": {"refractive_index_at_long_wavelengths": 1.78, "electronic_permittivity": 3.16, "refractive_index_at_589_nm": 1.84, "refractive_index_at_589_nm_by_polarisation": {"at 22° from a": 1.71, "at 34° from c": 1.85, "at 42° from b": 1.95}, "birefringence_at_long_wavelengths": 0.163, "birefringence_at_589_nm": 0.235, "abbe_number": 10, "onset_of_direct_absorption_at_1_per_μm_eV": 3.03, "onset_above_band_gap_eV": 0.01, "onset_of_direct_absorption_at_10_per_μm_eV": 3.07, "direct_absorption_at_589_nm_per_μm": 0, "efficiency_of_an_ideal_solar_cell_0.5_μm_thick_by_direct_absorption_percent": 4.2}, "ground_state": {"method": "r²SCAN", "program": "dft", "energy_above_hull_meV_per_atom": 38, "magnetic_order": "ferromagnetic", "kind_of_order_is_decided_in_this_method": false}, "notes_on_the_results": {"notes": ["The shift to HSE06's gap, of 2.78 eV, is probably set by d or f levels. It would then be false for the other transitions, and this spectrum far from the real one.", "Every transition is moved up by 2.78 eV, which makes the least direct gap 3.03 eV, as in HSE06. That is also its band gap, to within 0.02 eV.", "The transition across r²SCAN's least direct gap, at Γ, is weak: its Kane energy 2|p|²/m is 0.01 eV, as a mean over polarisations. No transition at that point up to 3.0 eV higher has a mean Kane energy of 1 eV. But absorption is strong just above that gap, so the transition across the least direct gap doesn't describe the edge.", "Some polarisation reaches 1 per μm at 3.03 eV, and at 3.14 eV all of them do, a spread of 0.11 eV. The first polarisation lies nearly perpendicular to the ab plane and the last at 21° from a, 90° apart.", "Up to 10 eV, the mean ε₂, smoothed by 0.1 eV, has peaks of 2.5 at 3.2 eV, 0.52 at 4.5 eV and 0.47 at 5.3 eV.", "Sunlight (AM1.5G) offers 1.7 mA/cm² above the band gap of 3.02 eV, of which a film 500 nm thick on a mirror, with no reflection at its front, absorbs 1.7. With only the radiative loss of a perfect absorber with that gap, a film's efficiency would be 4.2%. That is as uncertain as the absorption near the edge.", "The shift exceeds the gap that it corrects, so the strength of the absorption near the edge is uncertain. Where that absorption is strong, the index is uncertain too, even at long wavelengths. In a magnet one shift for all transitions is crude, and those within an ion's own shell, which colour many such crystals, are missing. r²SCAN misplaces the f levels of Yb, so the transitions from or to them are unreliable.", "The remaining notes are on the crystal's structure and ground state.", "The magnetic order is undecided, since the lowest states are too close to rank with confidence."]}, "run_times": {"this_property": ["HSE06 single point with band energies (16 atoms, 40 k-points, bands at 7 k-points, spin-polarised): 70 min on 16 vCPUs (Intel Xeon).", "r²SCAN single point with independent-particle optics, 2 runs (16 atoms, 216 k-points, spin-polarised): 7.3 min (1 k-point for the optics, 29 empty bands) and 19 min (56 empty bands, k·p interpolation between the k-points) on 16 vCPUs (Intel Xeon).", "Together these used 26 vCPU-hours."]}}